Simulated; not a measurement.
{"film": "amorphous SiO₂ with one OH group to six Si", "guest": "Cd", "charge": "0", "method": "Plane-wave PAW DFT in our DFT code, at Γ, in fixed periodic cells with one added atom of the guest. Many starts were proposed by a learned potential, and r²SCAN found every structure here, with a cutoff of 330 eV, coarse grids and a held total spin. Energies are single points at those structures, with a free spin and the program's search for lower electronic states, in r²SCAN, r²SCAN+rVV10 and PBEsol at 570 eV, and in HSE06 and DD-PBE0 at 510 eV. (The cutoffs are smooth, and the program's warnings quote their upper ends, 10% higher.) Another method may prefer another site, spin or path than r²SCAN's. DD-PBE0 is PBE0 with 1/ε∞ of exact exchange, here 0.47. A full shell with a wide gap was tested for a magnetic state only in r²SCAN. There is no spin–orbit coupling, and no thermal or zero-point term. A cell's highest filled and lowest empty Kohn–Sham levels are given where they lie at the guest, shifted for its images, which can put them outside the gap.", "cells": "The film is modelled by 5 periodic cells, with no surface, which were chosen from 12 for a low energy and a wide gap. Each was built from chosen groups, with no dangling bond, by Wooten, Winer and Weaire's bond switching on our own rough springs, at a chosen 2.15 g/cm³, so its chemistry is assumed, and a deposited film has more defects. The learned potential PET-MAD-S 1.6 then relaxed each, with or without a brief anneal, and kept whichever of 60 or more local disturbances lowered it, and r²SCAN+rVV10 relaxed it to zero stress. This record uses 3 of them.", "check_against_measurements": "This film and charge haven't been checked. In the method's main check, which it missed, singly charged ions' barriers in SiO₂ and As₂Se₃ were about a quarter too low. Six looser comparisons were from 56% too low to 31% too high, and four disputed or doubtful measurements were missed by factors of 2 to 9.", "known_errors": "Cells' barriers scatter by a median 21% of their mean. A missed chain leaves a barrier too high, and a missed site too low. Searched twice as hard from another seed, 11 barriers under 2.8 eV moved by a mean of 7% (37% at worst). Higher ones are usually too high: 11 moved by a mean of 12% (39% at worst), mostly downwards. The RPA, at r²SCAN's structures, differed from 113 full shells' barriers by a mean of 4%, and VASP's r²SCAN from 14 barriers by 1%. In cells four times as large, 9 barriers at charge +1 moved by a mean of 1.4%, and 3 other saddles weren't found again. Real films have rarer and deeper traps, and other defects, than a few small cells do.", "film_alone": {"atoms_in_a_cell": {"Si": 36, "O": 75, "H": 6}, "density_g_per_cm3": 2.2, "r²SCAN_permittivity_at_Γ_as_a_median_of_three_cells": {"static": 3.94, "optical": 2.13}, "gap_at_Γ_eV": {"r²SCAN": 6.36, "r²SCAN+rVV10": 6.23, "PBEsol": 5.64, "HSE06": 7.5, "DD-PBE0": 10.59}}, "definitions": "A cell's barrier is the highest top on the lowest chain of hops found that takes the guest from its lowest site to a site at least 10 Å away, and counts from the lowest site. The search, in r²SCAN, pulled the guest from the low sites in many directions, ran elastic bands between some of them, converged the saddles that mattered, and relaxed to both sides of each. The other methods were run only at the first site and r²SCAN's one or two highest tops, so they can miss their own highest. It's that atom's own barrier, with no field and no other defect. The charge is the whole cell's, and the barrier has no correction for its images. The film's strain energy is that of its atoms as they stand, with the guest taken away, over the untouched film. Its lasting change compares the last site with the first, each emptied and relaxed. Two of the film's atoms count as bonded up to 0.33 Å over their covalent radii's sum, unless both are Si, Ge, B or P and they share two or more N, O or C neighbours. A bond is listed as broken or made only if their distance also changes by over 0.5 Å, and a metal's contacts with metals, Si or Ge aren't listed.", "this_charge's_mean_energy_over_the_stablest_at_mid-gap_eV": {"r²SCAN": 0.0, "HSE06": 0.0}, "mean_barrier_eV": {"r²SCAN": 1.99, "r²SCAN+rVV10": 1.96, "PBEsol": 1.7, "HSE06": 2.04, "DD-PBE0": 2.22}, "methods_spread_percent_of_r²SCAN's": 26, "methods_agree_on_the_cells'_order": false, "rates": {"about": "log₁₀ of the rate a second of such a move, from each method's mean barrier, with an assumed prefactor of 10¹³ a second, no field, and the film and the charge unchanged. An error of 0.2 eV is 1.5 powers of ten at 400 °C.", "100 °C": {"r²SCAN": -13.9, "r²SCAN+rVV10": -13.5, "PBEsol": -10.0, "HSE06": -14.6, "DD-PBE0": -17.0, "r²SCAN's_slowest_and_fastest_cells": [-15.0, -12.8]}, "400 °C": {"r²SCAN": -1.9, "r²SCAN+rVV10": -1.7, "PBEsol": 0.3, "HSE06": -2.3, "DD-PBE0": -3.6, "r²SCAN's_slowest_and_fastest_cells": [-2.5, -1.3]}}, "by_cell": {"cell 1": {"search": "165 pulls and 22 bands met 63 sites and 9 converged saddles, in 6,157 force calls, of which the last 3,836 gained little or nothing.", "barrier_eV": {"r²SCAN": 1.98, "r²SCAN+rVV10": 1.97, "PBEsol": 1.76, "HSE06": 2.05, "DD-PBE0": 2.3}, "r²SCAN": {"lowest_site": {"film's_bonds_changed": {"broken": {"O–H": 1}}, "neighbours_Å": "H 1.64, O 2.04", "guest's_Bader_charge_e": 0.96, "cell's_moment_μB": 0, "highest_filled_level": {"over_the_film's_valence_edge_eV": 0.78, "share_on_the_guest": 0.21}, "film's_strain_energy_eV": 5.77, "atoms_within_3.6_Å_of_the_guest_xyz": "H 0.79 0.93 1.09; O -0.88 -1.35 -1.24; O 0.49 1.70 -2.18; O -2.69 1.02 -0.63; O -2.55 0.10 1.77; O 2.33 -2.11 -0.04; Si -1.19 -2.84 -0.80; O -0.06 3.33 -0.16; O -0.66 -0.94 3.30; O -1.98 -2.89 0.63"}, "highest_top": {"distance_from_the_lowest_site_Å": 1.0, "film's_bonds_changed_since_then": "none", "neighbours_Å": "H 1.67, O 2.35", "guest's_Bader_charge_e": 0.77, "cell's_moment_μB": 0, "lowest_empty_level": {"over_the_film's_valence_edge_eV": 5.56, "share_on_the_guest": 0.37}, "film's_strain_energy_eV": 4.95, "atoms_within_3.6_Å_of_the_guest_xyz": "H 0.07 -1.64 -0.30; O -0.05 2.29 -0.49; O 0.51 0.83 -2.56; O -2.65 0.15 -0.94; O -0.87 -2.31 -1.79; O -2.56 -0.75 1.48; Si -0.21 2.23 -2.16; O -0.64 -1.80 2.96"}, "hops": [{"top_eV": 1.98, "neighbours_at_the_top_Å": "H 1.67, O 2.35", "next_site_eV": 0.25, "neighbours_there_Å": "none (the nearest is H at 2.57)", "guest_moves_Å": 1.2, "film's_largest_move_Å": 3.0}, {"top_eV": 0.73, "neighbours_at_the_top_Å": "Si 3.10", "next_site_eV": 0.07, "neighbours_there_Å": "none (the nearest is O at 3.24)", "guest_moves_Å": 8.4, "film's_largest_move_Å": 0.8, "lesser_sites_passed": 1}, {"top_eV": 0.47, "neighbours_at_the_top_Å": "none (the nearest is O at 2.74)", "next_site_eV": 0.42, "neighbours_there_Å": "none (the nearest is O at 2.87)", "guest_moves_Å": 2.9, "film's_largest_move_Å": 0.3}], "film's_bonds_changed_at_the_end": {"made": {"O–H": 1}}, "lasting_change_in_the_film_eV": 0.0}}, "cell 2": {"search": "170 pulls and 5 bands met 67 sites and 17 converged saddles, in 7,551 force calls, of which the last 3,749 gained little or nothing.", "barrier_eV": {"r²SCAN": 1.91, "r²SCAN+rVV10": 1.89, "PBEsol": 1.69, "HSE06": 2.01, "DD-PBE0": 2.13}, "r²SCAN": {"lowest_site": {"film's_bonds_changed": {"broken": {"Si–O": 1, "O–H": 2}, "made": {"Si–O": 1, "O–H": 1}}, "neighbours_Å": "H 1.64, O 2.04", "guest's_Bader_charge_e": 0.96, "cell's_moment_μB": 0, "film's_strain_energy_eV": 5.67, "atoms_within_3.6_Å_of_the_guest_xyz": "H -0.93 -1.23 0.55; O 1.13 1.51 -0.76; O -0.23 1.09 2.76; O 0.96 -1.13 -2.65; H 1.34 2.73 0.34; Si 1.09 2.05 -2.26; O -2.03 2.38 1.46; O -0.43 2.05 -2.77; O 2.10 -0.01 2.79"}, "highest_top": {"distance_from_the_lowest_site_Å": 1.7, "film's_bonds_changed_since_then": "none", "neighbours_Å": "H 1.59, O 1.96, O 2.51", "guest's_Bader_charge_e": 0.99, "cell's_moment_μB": 0, "highest_filled_level": {"over_the_film's_valence_edge_eV": 1.25, "share_on_the_guest": 0.23}, "film's_strain_energy_eV": 7.04, "atoms_within_3.6_Å_of_the_guest_xyz": "H 0.53 -0.31 1.47; O -0.73 0.30 -1.80; O -0.59 2.25 0.94; H -1.53 2.04 0.94; O 2.12 -1.49 -1.52; O 2.81 -0.94 0.93; Si 0.00 0.66 -3.16; O -1.39 -0.40 2.93; O -2.95 0.79 1.24; Si 2.40 -0.78 2.51"}, "hops": [{"top_eV": 1.91, "neighbours_at_the_top_Å": "H 1.59, O 1.96, O 2.51", "next_site_eV": 0.47, "neighbours_there_Å": "H 1.66, O 2.17, O 2.40, O 2.58", "guest_moves_Å": 4.4, "film's_largest_move_Å": 7.4, "lesser_sites_passed": 2}, {"top_eV": 0.64, "neighbours_at_the_top_Å": "H 1.67, H 2.31, O 2.35, O 2.39, O 2.47, O 2.55", "next_site_eV": 0.36, "neighbours_there_Å": "H 1.63, O 2.08, O 2.61, O 2.67", "guest_moves_Å": 0.7, "film's_largest_move_Å": 1.0}, {"top_eV": 1.86, "neighbours_at_the_top_Å": "H 1.66, O 2.27, O 2.32, O 2.48", "next_site_eV": 1.17, "neighbours_there_Å": "H 1.66, O 2.24, O 2.43, O 2.63", "guest_moves_Å": 4.8, "film's_largest_move_Å": 7.0, "lesser_sites_passed": 1}, {"top_eV": 1.46, "neighbours_at_the_top_Å": "H 1.64, O 2.31, O 2.33", "next_site_eV": 1.24, "neighbours_there_Å": "H 1.66, O 2.27, O 2.58, O 2.62", "guest_moves_Å": 2.4, "film's_largest_move_Å": 1.1}, {"top_eV": 1.52, "neighbours_at_the_top_Å": "H 1.66, O 2.39, O 2.48, O 2.50", "next_site_eV": 0.08, "neighbours_there_Å": "H 1.64, O 2.03", "guest_moves_Å": 4.2, "film's_largest_move_Å": 2.9}], "film's_bonds_changed_at_the_end": "none", "lasting_change_in_the_film_eV": 0.08}}, "cell 3": {"search": "4 paths that a learned potential proposed, 194 pulls and 5 bands met 80 sites and 30 converged saddles, in 8,986 force calls, of which the last 3,942 gained little or nothing.", "barrier_eV": {"r²SCAN": 2.08, "r²SCAN+rVV10": 2.02, "PBEsol": 1.65, "HSE06": 2.05, "DD-PBE0": 2.23}, "r²SCAN": {"lowest_site": {"film's_bonds_changed": {"broken": {"O–H": 1}}, "neighbours_Å": "H 1.63, O 2.01", "guest's_Bader_charge_e": 0.99, "cell's_moment_μB": 0, "highest_filled_level": {"over_the_film's_valence_edge_eV": 0.67, "share_on_the_guest": 0.1}, "film's_strain_energy_eV": 5.74, "atoms_within_3.6_Å_of_the_guest_xyz": "H 0.91 1.14 -0.74; O -1.25 -1.39 0.75; O -0.84 -1.05 -2.57; O 0.74 -2.69 -1.36; O 2.09 -0.01 2.38; Si -1.43 -1.81 2.25; O 2.85 -1.30 -0.78; O -2.83 1.80 0.12; O -2.29 1.06 -2.25; O -0.88 -0.64 3.26"}, "highest_top": {"distance_from_the_lowest_site_Å": 7.6, "film's_bonds_changed_since_then": {"made": {"O–H": 1}}, "neighbours_Å": "O 2.63, O 2.63, Si 2.95", "guest's_Bader_charge_e": 0.17, "cell's_moment_μB": 0, "highest_filled_level": {"over_the_film's_valence_edge_eV": 3.58, "share_on_the_guest": 0.62}, "film's_strain_energy_eV": 0.88, "atoms_within_3.6_Å_of_the_guest_xyz": "O 1.39 0.74 -2.11; O 2.62 -0.31 0.02; O -2.64 -0.95 0.31; O -2.18 1.76 0.55; Si -2.65 0.38 1.23; O 1.52 -2.30 1.33; O -1.77 0.16 2.58; Si 2.80 0.49 -1.37; O -1.01 -3.07 0.96; O -0.58 3.20 -1.13; Si 2.88 -1.75 0.69; Si -2.47 -2.56 0.44"}, "hops": [{"top_eV": 1.91, "neighbours_at_the_top_Å": "H 1.67, O 2.24", "next_site_eV": 0.43, "neighbours_there_Å": "none (the nearest is H at 2.37)", "guest_moves_Å": 0.9, "film's_largest_move_Å": 3.0, "lesser_sites_passed": 1}, {"top_eV": 1.02, "neighbours_at_the_top_Å": "O 2.62", "next_site_eV": 0.32, "neighbours_there_Å": "none (the nearest is O at 3.16)", "guest_moves_Å": 6.3, "film's_largest_move_Å": 0.4}, {"top_eV": 2.08, "neighbours_at_the_top_Å": "O 2.63, O 2.63, Si 2.95", "next_site_eV": 1.69, "neighbours_there_Å": "O 2.53", "guest_moves_Å": 5.4, "film's_largest_move_Å": 2.3, "lesser_sites_passed": 3}, {"top_eV": 1.99, "neighbours_at_the_top_Å": "O 2.42", "next_site_eV": 1.11, "neighbours_there_Å": "none (the nearest is H at 2.73)", "guest_moves_Å": 3.1, "film's_largest_move_Å": 0.9}], "film's_bonds_changed_at_the_end": {"made": {"O–H": 1}}, "lasting_change_in_the_film_eV": 0.0}}}, "run_times": ["further relaxations at one charge, in r²SCAN at the searches' cutoff, in our DFT code, 3 runs (118 atoms): 50 to 58 s each on one H100.", "a stretch of the search for hops, in r²SCAN at the searches' cutoff, in our DFT code, 4 runs (118 atoms): 318 to 819 s each on one H100.", "bands that could complete a lower chain, in r²SCAN at the searches' cutoff, in our DFT code (118 atoms): 38 s on one H100.", "single points in r²SCAN, with the search for lower states, in our DFT code, 9 runs (117 to 118 atoms): 147 to 1,296 s each on 8 vCPUs (AMD EPYC 9755).", "single points in r²SCAN, then r²SCAN+rVV10, then PBEsol, with the search for lower states, in our DFT code, 8 runs (118 atoms): 87 to 174 s each on 8 vCPUs (AMD EPYC 9755).", "single points in HSE06, then DD-PBE0, with the search for lower states, in our DFT code, 8 runs (118 atoms): 15 to 24 s each on one H100.", "relaxations of the film with the guest taken out, in r²SCAN at the searches' cutoff, in our DFT code, 3 runs (117 atoms): 365 to 451 s each on 4 vCPUs (AMD EPYC 9755).", "searches for saddles and their ends with a learned potential, and not DFT, 2 runs (118 atoms): 250 to 293 s each on one shared H100.", "saddles from proposed paths, in r²SCAN at the searches' cutoff, in our DFT code (118 atoms): 48 s on one H100."]}